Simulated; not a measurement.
{"formula": "SrSn(PO4)2", "space_group": "C2/c", "property": "point defect", "of": {"defect": "interstitial O"}, "method": {"name": "HSE06 supercell at one k-point, with the atoms held where r²SCAN left them after a search in PBEsol, and corrected for its size", "program": "VASP 6.6.1, with our DFT code for the band gap and the permittivities, and pydefect 0.10.1 for the correction"}, "notes": ["Charges from +2 to −2 were calculated, in a supercell of 96 atoms whose images lie 9.7 Å apart. There, at one mean-value k-point, away from Γ, VASP relaxed 16 defect structures with PBEsol, and then, with r²SCAN, the best at each charge that the defect held. A relaxation stops, often at its first step in the second functional, once it is predicted to gain under 4 meV more in the first or 8 meV in the second, and that gain is counted. One that runs out of steps may have up to 50 meV left. The size correction (after Kumagai and Oba) uses a static permittivity of 6.5 to 9.5 by axis.", "Each charge's spin was chosen at a k-point that splits degenerate levels, and in PBEsol unless another came close there, so a higher one may be the true one. Only its likeliest places were calculated, so a lower one may have been missed. Only the nearest neighbours are listed, so longer bonds may be left out.", "The remaining notes are on the crystal's structure and ground state.", "The gap in r²SCAN is typically 20 to 30% too narrow, by our tests."], "caution": "Some of these results are doubtful; see the notes after them.", "values": {"host_band_gap_eV": 5.83, "stable_charges": [2, 1, 0, -1, -2], "transition_levels": [{"charges": "+2/+1", "above_valence_band_eV": 0.21, "below_conduction_band_eV": 5.61}, {"charges": "+1/0", "above_valence_band_eV": 1.63, "below_conduction_band_eV": 4.2}, {"charges": "0/-1", "above_valence_band_eV": 3.54, "below_conduction_band_eV": 2.29}, {"charges": "-1/-2", "above_valence_band_eV": 4.02, "below_conduction_band_eV": 1.81}]}, "structure": {"cell": {"a": 16.746, "b": 5.24, "c": 8.133, "beta": 115.98}, "sites": [["Sr", "4e", 0, 0.6796, 0.25], ["Sn", "4c", 0.25, 0.25, 0], ["P", "8f", 0.1416, 0.2383, 0.258], ["O", "8f", 0.0513, 0.2801, 0.1012], ["O", "8f", 0.1416, 0.0197, 0.8544], ["O", "8f", 0.1584, 0.459, 0.3983], ["O", "8f", 0.2209, 0.2297, 0.2127]], "relaxed_in": "r²SCAN", "starting_structure": "a measured one from the Crystallography Open Database"}, "ground_state": {"method": "r²SCAN", "program": "our DFT code", "energy_above_hull_meV_per_atom": 0, "magnetic_order": "none"}, "notes_on_the_results": {"notes": ["VASP then ran HSE06 on five of the defect's structures and on the perfect cell, with the atoms held. Those are the states that were stable in r²SCAN or might become so, and the hybrid hasn't tested any other charge. The valence-band top is the perfect cell's highest level, moved by r²SCAN's step from its k-point to the true top, and the gap of 5.8 eV is HSE06's by our DFT code. These values leave out spin–orbit coupling, which hardly changes the ground state's gap.", "As the Fermi level rises through the gap, the defect's charge goes from +2 to +1, then 0, then −1, then −2. (+2/+1) lies 0.21 eV above the valence-band top and 5.61 eV below the conduction-band bottom. (+1/0) lies 1.63 eV above the valence-band top and 4.20 eV below the conduction-band bottom. (0/−1) lies 3.54 eV above the valence-band top and 2.29 eV below the conduction-band bottom. (−1/−2) lies 4.02 eV above the valence-band top and 1.81 eV below the conduction-band bottom.", "Counting from the valence-band top, the study from r²SCAN's energies, in the same gap, has (+2/+1) at 0.23 eV; (+1/0) at 1.67 eV; (0/−1) at 3.40 eV; (−1/−2) at 4.06 eV.", "At a charge of −2, it has 1 P at 1.62 Å and 2 Sr at 2.41 to 2.48 Å, and one O atom has moved 0.9 Å away from it. At a charge of −1, with one unpaired electron and 94% of the atoms' spin on two O, it has 1 P at 1.71 Å, 1 O at 2.03 Å and 1 Sr at 2.50 Å, and one O atom has moved 0.7 Å away from it. At a charge of 0, it has 1 O at 1.52 Å. At a charge of +1, with one unpaired electron and 69% of the atoms' spin on one O, it has 1 O at 1.36 Å. At a charge of +2, it has 2 O at 1.46 to 1.55 Å.", "At a charge of +2, HSE06 leaves a force of 1.3 eV/Å, net of any in the perfect cell, on an atom, so that state might gain up to some tenths of an eV by relaxing.", "That near the valence-band top, and at so high a charge, (+2/+1) may not lie in the gap at all, given the error of the correction for the cell's size.", "In the study in r²SCAN, the last hole at a charge of +2 is bound hardly more deeply, if at all, than one that traps itself in the perfect crystal, which gains 0.99 eV with its self-interaction avoided. So it may belong or pass to the host, and that charge may not be stable. HSE06 often makes so wide a gap too narrow, by a few tenths of an eV or, in the widest, by over 2 eV, so levels may lie further from one edge or both than is given, and one just inside the true gap may be missed."], "on_the_method": {"known_error": "This sort of defect wasn't checked systematically, but donors' levels deeper than 0.1 eV were 0.3 eV from measured ones on average, and anion vacancies' 0.5 eV."}}, "run_times": {"this_property": ["Our DFT code, r²SCAN single point (24 atoms, 36 k-points): 17 s on 4 vCPUs (AMD EPYC).", "Our DFT code, HSE06 single point (24 atoms, 16 k-points): 40 s on 16 vCPUs (AMD EPYC).", "Our DFT code, r²SCAN single point with band energies (24 atoms, 72 k-points, bands at 4 k-points): 8 s on 16 vCPUs (AMD EPYC).", "Our DFT code, r²SCAN DFPT Γ-point phonons, permittivity and Born charges with their ground state (24 atoms, 36 k-points, further k-points of its own for the field's response): 44 s on 16 vCPUs (AMD EPYC).", "pydefect, finite-size charge corrections, 19 runs: 2 to 5 s each on 4 vCPUs (Intel Xeon), summing to 55 s.", "Its runs, timed or not, include those on the perfect crystal, and the semilocal search for the defect's structures."]}}